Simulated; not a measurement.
{"formula": "Ni3AuGa2", "space_group": "P4/mmm", "property": "optical response and colour of a metal", "method": {"name": "r²SCAN", "program": "dft", "known_error": "In our tests on 21 metals, its reflectance near 633 nm missed the measured one by 4 percentage points in the median, but by 19 to 28 in copper, TiN and AuAl₂, and in an earlier test by 38 in VN."}, "notes": ["The spectrum is that of independent particles, without local fields or spin–orbit coupling. The free electrons' damping isn't calculated, but taken as 0.1 eV. The transitions between bands are smeared by 0.1 eV, and their lifetimes, which would smooth peaks and dips, are left out.", "A reflectance is a flat surface's at normal incidence, and the colour is that of its mirror reflection in daylight. They and ε are means over polarisations. The film is free-standing and has that mean ε, and the sunlight is AM1.5G. The sphere is far smaller than the wavelength, and a value for a range is a mean over photon energy.", "The lowest plasmon is taken as the first energy at which ε₁ rises through zero with an ε₂ under 2, or under 5 if that zero is sharp. The strongest peak of energy loss can lie far higher. Over 8 eV ε₁ often grazes zero, so the plasmon can be many eV wide, and another zero could have counted. Its energy hasn't been tested against measurement."], "structure": {"cell": {"a": 2.891, "c": 9.025}, "sites": [["Ni", "1a", 0, 0, 0], ["Ni", "2g", 0, 0, 0.305], ["Au", "1d", 0.5, 0.5, 0.5], ["Ga", "2h", 0.5, 0.5, 0.1604]], "relaxed_in": "r²SCAN", "starting_structure": "a calculated one from the Alexandria database"}, "values": {"unscreened_plasma_energy_of_free_electrons_eV": 5.96, "least_unscreened_plasma_energy_over_polarisations_eV": 5.53, "polarisation_of_plasmon_and_onset": "across c", "lowest_plasmon_eV": 13.57, "interband_onset_eV": null, "reflectance_percent": {"450 nm": 44, "550 nm": 54, "633 nm": 60, "650 nm": 61}, "permittivity_at_633_nm": {"ε1": -6.9, "ε2": 13}, "interband_ε2": {"0.5 eV": 39, "0.75 eV": 24, "1 eV": 34, "1.25 eV": 26, "1.5 eV": 19, "2 eV": 12, "3 eV": 6.7, "5 eV": 8.2}, "plasmonic_quality_−ε1/ε2_at_633_nm": 0.54, "colour_CIELAB": {"L*": 79, "a*": 1, "b*": 11, "C*": 11}, "sunlight_absorbed_by_an_opaque_piece_percent": 37, "daylight_through_a_10_nm_film_percent": 36, "width_of_hyperbolic_range_eV": 0.0, "absorption_of_a_small_sphere_in_water_um2_per_um3": {"400 to 700 nm": 26, "700 to 1350 nm": 5.1}, "mean_interband_ε2_from_800_to_2500_nm": 27}, "ground_state": {"method": "r²SCAN", "program": "dft", "energy_above_hull_meV_per_atom": 60, "magnetic_order": "none"}, "notes_on_the_results": {"notes": ["The free electrons' plasma energy is 5.96 eV (6.2 across c and 5.5 along c). The plasmon is given for light polarised across c, where the crystal conducts best. That polarisation's ε₁ first rises through zero at 3.16 eV, but with an ε₂ of 6.4 that is too damped to count as a plasmon. The lowest zero that is sharp, or has little loss, is the plasmon at 13.57 eV.", "Up to 8 eV, the mean ε₂ of the transitions between bands has local peaks of 35 at 1.0 eV, 11 at 4.6 eV and 12 at 6.0 eV. For light polarised across c, the ε₂ of the transitions between bands is already over 1 at 0.3 eV, the lowest energy that is looked at, so no onset is given. A clear window, in which it stays under 1 just above the plasmon, is looked for only where the plasmon lies under 5 eV.", "At 633 nm, depending on the polarisation, it reflects 61% across c and 57% along c, a contrast of 5 points by the unrounded values.", "Between 0.5 and 5 eV, a small sphere of it in water absorbs with its most prominent peak at 2.96 eV, where its cross-section for each volume is 37 μm² per μm³ and ε is −1.7 + 7.0i for the polarisation that absorbs most. By 5 eV that cross-section has risen further, to 47. The sphere's plasmon needs ε₁ near −3.5 and a small ε₂.", "From 2.64 eV to 3.16 eV, ε₁ is negative for one polarisation and positive for another. But to count as hyperbolic it has to be larger in size than ε₂ in both, and no such range is 0.05 eV wide. Within that stretch it comes nearest at 2.91 eV, where ε is −2.2 + 7.3i across c and 2.1 + 6.9i along c."]}, "run_times": {"this_property": ["r²SCAN single point with independent-particle optics (6 atoms, 768 k-points, 192-point k-mesh for the optics, 92 bands, k·p interpolation between the k-points): 84 s on 4 vCPUs (AMD EPYC)."]}}